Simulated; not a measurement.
{"formula": "Cr2AlC", "space_group": "P6_3/mmc", "property": "magnetic ground state among collinear orders", "method": {"name": "r²SCAN", "program": "dft", "known_error": "On metals of V to Ni other than oxides and halides in our tests, it told rightly whether a magnet has a net moment or is an antiferromagnet in 82 of 96, made strong magnets' net moments 14% too large on average, and gave moments to 13 of 22 that have no magnetic order."}, "notes": ["The moments are spins alone, and a site's is that within a sphere whose radius is about 0.4 of its atom's shortest bond.", "r²SCAN can give a metal moments that are too large, or that the real one lacks, and can choose the wrong order."], "caution": "Some of these results are doubtful; see the notes after them.", "structure": {"cell": {"a": 2.852, "c": 12.795}, "sites": [["Cr", "4f", "1/3", "2/3", 0.5857], ["Al", "2c", "1/3", "2/3", 0.25], ["C", "2a", 0, 0, 0]], "relaxed_in": "r²SCAN", "starting_structure": "a calculated one from the Materials Project"}, "values": {"magnetic_order": "antiferromagnetic", "kind_of_order_is_decided_in_this_method": true, "net_moment_μB_per_formula_unit": 0.0, "site_moments_μB": {"Cr": [1.32, -1.32], "Al": [0.03, -0.03], "C": [0.09, -0.09]}, "list_of_orders": [{"order": "the ground state's order (spins opposed in 2/3 of the Cr–Cr pairs at 2.70 Å and none at 4.20 Å)", "energy_meV_per_magnetic_atom": -60}, {"order": "spins opposed in 1/3 of the Cr–Cr pairs at 2.70 Å and none at 4.20 Å (0.9 μB on Cr)", "energy_meV_per_magnetic_atom": -30}, {"order": "parallel spins (0.5 to 1.2 μB on Cr)", "energy_meV_per_magnetic_atom": -1.4}, {"order": "parallel spins (0.8 μB on Cr)", "energy_meV_per_magnetic_atom": 0}, {"order": "spins opposed in all of the Cr–Cr pairs at 2.70 Å and none at 4.20 Å (1.0 μB on Cr)", "energy_meV_per_magnetic_atom": 8.3}]}, "measured": ["Measurements find no magnetic order, down to 2 K, by magnetic susceptibility (Liu et al., Physical Review B, 2014)."], "ground_state": {"method": "r²SCAN", "program": "dft", "energy_above_hull_meV_per_atom": 0}, "notes_on_the_results": {"notes": ["By their coarse meshes of k-points, the list's energies can be several meV off.", "Spins are opposed in 2/3 of the Cr–Cr pairs at 2.74 Å and in 2/3 at 2.85 Å. The spins form alternating (110) layers, 1.4 Å apart.", "This is the lowest state found from 15 collinear starts. The list's distances and energies, per Cr, are from rougher runs with fewer k-points, on the structure relaxed from parallel spins. With the two compared states relaxed and with the full k-points, this state lies 75 meV per Cr below the state that is the list's zero. The list leaves out further states, from +39 up.", "In its magnetic order, a distortion strains the crystal by up to 0.2% and shifts atoms by up to 0.04 Å, which is averaged out in the structure that is given."]}}